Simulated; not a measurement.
{"material": "amorphous SiO₂/largely crystalline HfO₂ with an oxide layer of 50% C and 50% Y", "family": "dipole layers between amorphous silica and largely crystalline hafnia", "design": {"dopant": "Y", "codopant": "C", "share": 50}, "added_cations_1e14_per_cm2": {"C": 3.63, "Y": 3.63}, "method": "Learned potentials made this structure. NEP89 quenched the two films, and PET-MAD relaxed them, and then, with every mass set to 25 u, melted the middle of the stack at 5000 K, held it at 3200 K for 4.5 ps, cooled it to 1400 K in 9 ps and then to 100 K, and relaxed it. r²SCAN at 500 eV (PAW, Γ point, dipole correction) then relaxed it for up to 12 steps, towards 0.12 eV/Å. Atoms tagged 0 stayed where the potentials put them, and those tagged 2 moved as one body. The undoped stacks' and crystalline oxides' values were calculated beforehand in the DFT code, with the same PAW files. A threshold shift is the vacuum step of a blank, which is the same stack with a layer of HfO₂, less this stack's. In trials with C alone, no chain of bonds joined the silica to the hafnia in 12 of 16 cells. The shift of such a cell is that of two separate faces with the oxide between them, and not of a bonded gate stack. About half of the carbon was free CO₂.", "check_against_measurements": "This method missed its check: for six elements, differences between mean shifts were 0.32 V off, where 0.25 was allowed and predicting no change gives 0.44. That supports a large change's direction, and not its size. The other quantities are unchecked. No measured shift was compared for C. Measured with Y alone, in other stacks: −0.14 V for 0.1 nm of its oxide, and −0.22 V for 0.7 nm (Zheng et al., IEEE Transactions on Electron Devices, 2022).", "limits": "There is no silicon channel, gate metal or fixed charge, and the layer was put at the interface by hand. The potentials have no explicit long-range electrostatics. PET-MAD's energies favour large dipoles more than r²SCAN's do, so it probably exaggerates differences between layers. The slab's free faces can set its gap. The melt's height is fixed by an assumed volume for each oxide, which the added thickness mostly repeats.", "note": "This is one small glass. Its step scatters from glass to glass by 0.6 to 1.2 V, depending on the layer, so only the mean of many is a prediction. A state's shares are as the DFT code divides it among the atoms, and another division would give other shares.", "zero_of_the_shifts": "The blank only adds HfO₂ to HfO₂, which should shift nothing, yet its vacuum step lies 0.26 ± 0.05 V from that of the stack with no layer, for an unknown cause. So the zero of these shifts is unsure by about that much, and those from the blank were mostly more negative than the measured ones.", "threshold_shift_of_all_cells_V": {"mean": -0.481, "standard_error": 0.088, "cells": 124, "mean_from_the_stack_with_no_layer": -0.215}, "r2SCAN": {"vacuum_step_hafnia_less_silica_eV": -1.978, "slab_gap_eV": 3.464, "highest_filled_state_shares": {"Si": 0.03, "O": 0.95, "Hf": 0.0, "C": 0.0, "Y": 0.02}, "lowest_empty_state_shares": {"Si": 0.0, "O": 0.38, "Hf": 0.61, "C": 0.0, "Y": 0.01}, "threshold_shift_V": 0.585, "largest_force_left_eV_per_angstrom": 0.228, "dopants": {"C": {"effective_coordination_number": 2.93, "oxygen_bond_angstrom": 1.284, "share_of_its_oxygens_on_Si": 0.0, "share_of_its_oxygens_on_Hf": 0.58}, "Y": {"effective_coordination_number": 5.57, "oxygen_bond_angstrom": 2.27, "share_of_its_oxygens_on_Si": 0.26, "share_of_its_oxygens_on_Hf": 0.53}}, "Si_O_Si_bridges": 45, "oxygens_on_one_Si": 6, "O_O_bonds": 0}, "structure_from_the_learned_potentials": {"cell_angstrom": [10.5, 10.5, 30.0], "elements": "Si O O O O O O O O O Si Si O Si O O O O O Si O O Si Si Si O O Si O O O O O Si Si Si Si O O O Si O Si O O Si O Si O O O O O O O Si Si O O Si O Si Si O O Si O O O O O Si Hf Hf O Hf Hf O O O Hf O Hf O O O O O O O O O O O Hf Hf O O O O O O O O O O O Hf O O O Hf O Hf Hf O Hf O O Hf O Hf Hf O O Hf O O Hf O O Hf Hf O Hf O O O Hf O Hf O O Hf C Y O O Y O O O O O C O O O Y O C O Y O O C", "tags": "0100100000001111101000011001101000111101010101101010101100100110000111101112121222122222222111221122211212211212121112121222111221112121111212211111111111111111111111", "positions_angstrom": [[1.001, 0.464, 6.438], [0.814, 9.351, 10.146], [0.733, 9.462, 5.812], [10.414, 1.648, 6.097], [2.671, 8.724, 12.006], [9.079, 9.995, 8.775], [3.467, 5.588, 7.65], [7.79, 6.24, 5.45], [2.524, 7.428, 5.825], [0.857, 7.606, 7.763], [3.625, 1.691, 6.902], [9.263, 5.832, 6.033], [8.935, 1.281, 12.857], [3.866, 9.382, 12.895], [6.522, 1.56, 12.419], [8.114, 3.753, 12.373], [6.156, 5.438, 12.306], [1.061, 4.887, 8.0], [0.988, 0.086, 12.446], [0.24, 6.236, 8.393], [2.949, 3.075, 7.388], [9.174, 3.035, 8.13], [0.988, 7.881, 6.161], [7.558, 5.114, 11.601], [3.113, 3.697, 11.381], [4.939, 6.402, 5.502], [7.831, 2.153, 6.072], [0.953, 1.586, 11.773], [0.049, 6.464, 9.958], [4.55, 7.909, 7.582], [4.872, 1.634, 10.304], [6.599, 3.22, 8.13], [0.977, 0.293, 8.044], [2.572, 4.368, 8.263], [7.944, 2.194, 11.941], [0.054, 0.027, 9.343], [10.142, 6.516, 11.54], [7.221, 9.103, 10.646], [10.41, 6.859, 5.44], [2.893, 4.744, 12.596], [3.802, 6.824, 6.617], [7.992, 2.218, 10.305], [9.294, 2.764, 6.506], [7.688, 4.732, 9.982], [5.089, 1.95, 6.234], [5.695, 8.512, 10.863], [3.026, 4.275, 9.852], [7.906, 3.385, 9.107], [2.281, 2.306, 11.211], [3.947, 0.714, 8.135], [5.19, 8.499, 12.408], [9.305, 6.053, 7.657], [0.068, 1.308, 10.394], [6.349, 5.993, 7.612], [0.326, 5.289, 12.255], [5.018, 1.621, 11.898], [7.565, 9.588, 9.106], [6.233, 4.165, 5.675], [0.138, 7.948, 12.186], [6.339, 5.727, 6.005], [6.504, 0.295, 8.88], [4.966, 0.392, 9.304], [1.138, 9.116, 11.711], [2.498, 0.951, 5.99], [7.126, 8.416, 8.087], [6.422, 2.822, 6.543], [9.533, 4.225, 5.78], [8.534, 6.404, 11.738], [5.646, 7.176, 9.925], [4.51, 3.144, 12.17], [4.643, 9.526, 10.101], [5.906, 7.376, 8.317], [1.764, 2.943, 20.382], [8.832, 5.439, 19.597], [6.95, 1.67, 20.52], [8.751, 7.011, 24.131], [5.142, 8.353, 20.406], [1.747, 8.266, 22.547], [3.459, 9.309, 20.827], [1.75, 0.291, 22.741], [3.5, 9.678, 23.03], [5.249, 8.266, 22.549], [4.509, 2.486, 17.155], [0.003, 5.862, 24.554], [3.5, 3.055, 24.502], [8.75, 5.539, 22.745], [10.5, 8.301, 24.503], [5.248, 3.015, 22.545], [6.996, 3.054, 24.501], [6.999, 8.304, 24.506], [3.501, 0.614, 24.555], [0.73, 2.527, 13.123], [3.521, 3.912, 20.847], [3.508, 0.834, 16.64], [3.5, 4.426, 23.03], [10.5, 9.676, 23.033], [8.635, 2.553, 18.54], [7.358, 4.262, 20.687], [0.0, 3.053, 24.5], [6.999, 0.614, 24.56], [1.75, 3.016, 22.545], [0.327, 5.933, 18.684], [10.274, 4.07, 20.741], [3.5, 5.864, 24.558], [0.635, 2.622, 17.166], [8.749, 8.266, 22.549], [5.252, 0.29, 22.741], [8.813, 2.445, 20.536], [2.464, 3.191, 18.317], [5.249, 5.54, 22.742], [9.628, 3.614, 15.011], [6.999, 9.676, 23.035], [7.683, 7.117, 19.6], [1.751, 7.011, 24.129], [5.398, 3.211, 20.276], [1.154, 10.232, 18.057], [6.49, 0.467, 18.866], [8.749, 0.29, 22.746], [8.949, 1.318, 16.187], [5.25, 1.761, 24.129], [6.93, 9.448, 20.935], [8.75, 1.762, 24.13], [5.249, 7.011, 24.131], [6.998, 5.865, 24.555], [2.501, 1.214, 20.382], [2.414, 9.87, 16.06], [9.888, 5.823, 14.883], [0.0, 0.614, 24.556], [1.751, 1.763, 24.128], [4.815, 1.664, 19.187], [5.576, 9.246, 18.673], [1.693, 9.947, 20.001], [6.998, 4.427, 23.03], [10.446, 9.628, 20.921], [0.001, 4.427, 23.03], [8.563, 10.186, 18.848], [7.976, 5.106, 17.89], [10.092, 7.052, 20.389], [8.697, 8.719, 20.351], [1.752, 5.541, 22.739], [9.965, 0.992, 17.923], [3.496, 8.305, 24.5], [8.749, 3.015, 22.547], [10.036, 1.516, 14.487], [3.475, 6.835, 15.866], [7.625, 3.211, 16.607], [0.811, 0.213, 15.282], [4.702, 6.595, 16.215], [1.188, 4.702, 14.009], [5.424, 4.035, 18.415], [5.396, 3.508, 15.646], [4.868, 6.597, 19.752], [3.009, 6.09, 14.911], [7.826, 4.94, 15.076], [0.554, 6.934, 19.442], [1.469, 7.773, 19.362], [4.148, 0.459, 12.573], [3.464, 9.351, 14.443], [5.969, 6.144, 18.042], [2.436, 3.448, 16.136], [1.81, 3.095, 17.185], [6.316, 1.478, 17.164], [4.885, 4.827, 13.877], [0.043, 1.576, 19.896], [2.78, 7.75, 16.43], [9.08, 4.877, 14.955]]}, "structure_after_r2SCAN": {"cell_angstrom": [10.5, 10.5, 30.0], "elements": "Si O O O O O O O O O Si Si O Si O O O O O Si O O Si Si Si O O Si O O O O O Si Si Si Si O O O Si O Si O O Si O Si O O O O O O O Si Si O O Si O Si Si O O Si O O O O O Si Hf Hf O Hf Hf O O O Hf O Hf O O O O O O O O O O O Hf Hf O O O O O O O O O O O Hf O O O Hf O Hf Hf O Hf O O Hf O Hf Hf O O Hf O O Hf O O Hf Hf O Hf O O O Hf O Hf O O Hf C Y O O Y O O O O O C O O O Y O C O Y O O C", "tags": "0100100000001111101000011001101000111101010101101010101100100110000111101112121222122222222111221122211212211212121112121222111221112121111212211111111111111111111111", "positions_angstrom": [[1.001, 0.464, 6.438], [0.732, 9.323, 10.13], [0.733, 9.462, 5.812], [10.414, 1.648, 6.097], [2.657, 8.753, 11.808], [9.079, 9.995, 8.775], [3.467, 5.588, 7.65], [7.79, 6.24, 5.45], [2.524, 7.428, 5.825], [0.857, 7.606, 7.763], [3.625, 1.691, 6.902], [9.263, 5.832, 6.033], [8.913, 1.18, 12.611], [3.831, 9.27, 12.803], [6.488, 1.62, 12.496], [8.101, 3.746, 12.304], [6.091, 5.378, 12.177], [1.061, 4.887, 8.0], [0.904, 0.043, 12.436], [0.24, 6.236, 8.393], [2.949, 3.075, 7.388], [9.174, 3.035, 8.13], [0.988, 7.881, 6.161], [7.532, 5.112, 11.547], [3.048, 3.61, 11.336], [4.939, 6.402, 5.502], [7.831, 2.153, 6.072], [0.898, 1.54, 11.69], [0.023, 6.502, 9.947], [4.55, 7.909, 7.582], [4.867, 1.548, 10.364], [6.599, 3.22, 8.13], [0.977, 0.293, 8.044], [2.572, 4.368, 8.263], [7.893, 2.193, 11.88], [0.033, 0.012, 9.308], [10.083, 6.49, 11.513], [7.224, 9.096, 10.646], [10.41, 6.859, 5.44], [2.747, 4.661, 12.514], [3.802, 6.824, 6.617], [7.903, 2.2, 10.26], [9.294, 2.764, 6.506], [7.739, 4.751, 9.941], [5.089, 1.95, 6.234], [5.711, 8.473, 10.834], [3.012, 4.223, 9.833], [7.906, 3.385, 9.107], [2.257, 2.198, 11.145], [3.947, 0.714, 8.135], [5.171, 8.416, 12.362], [9.305, 6.053, 7.657], [0.022, 1.297, 10.332], [6.349, 5.993, 7.612], [0.19, 5.188, 12.154], [4.985, 1.561, 11.956], [7.565, 9.588, 9.106], [6.233, 4.165, 5.675], [0.15, 7.884, 12.207], [6.339, 5.727, 6.005], [6.504, 0.295, 8.88], [4.965, 0.363, 9.298], [1.094, 9.068, 11.666], [2.498, 0.951, 5.99], [7.126, 8.416, 8.087], [6.422, 2.822, 6.543], [9.533, 4.225, 5.78], [8.472, 6.432, 11.724], [5.669, 7.137, 9.916], [4.408, 3.066, 12.173], [4.659, 9.479, 10.069], [5.906, 7.376, 8.317], [1.364, 2.219, 19.788], [8.565, 4.727, 19.203], [6.552, 0.879, 19.958], [8.377, 6.21, 23.529], [4.842, 7.739, 19.727], [1.373, 7.464, 21.944], [3.133, 8.588, 20.265], [1.376, -0.511, 22.139], [3.126, 8.876, 22.428], [4.876, 7.464, 21.946], [4.175, 2.057, 16.621], [-0.371, 5.06, 23.952], [3.126, 2.253, 23.899], [8.376, 4.737, 22.143], [10.126, 7.5, 23.901], [4.874, 2.213, 21.943], [6.622, 2.252, 23.899], [6.625, 7.502, 23.904], [3.127, -0.187, 23.953], [0.647, 2.446, 13.035], [3.135, 3.176, 20.273], [2.974, 0.53, 16.177], [3.126, 3.625, 22.428], [10.126, 8.874, 22.431], [8.005, 1.438, 17.913], [6.996, 3.474, 20.15], [-0.373, 2.251, 23.897], [6.625, -0.188, 23.958], [1.376, 2.214, 21.943], [0.031, 5.192, 18.213], [9.894, 3.315, 20.191], [3.127, 5.062, 23.955], [0.324, 1.9, 16.394], [8.375, 7.464, 21.946], [4.878, -0.512, 22.139], [8.372, 1.696, 19.902], [1.932, 2.616, 17.786], [4.875, 4.739, 22.14], [9.219, 3.304, 14.802], [6.626, 8.875, 22.433], [7.432, 6.381, 18.926], [1.378, 6.209, 23.526], [5.012, 2.484, 19.742], [0.883, 9.491, 17.622], [6.222, -0.047, 18.1], [8.375, -0.512, 22.144], [8.604, 0.756, 15.571], [4.877, 0.96, 23.526], [6.633, 8.653, 20.358], [8.376, 0.96, 23.528], [4.876, 6.21, 23.529], [6.624, 5.063, 23.953], [2.119, 0.506, 19.779], [2.103, 9.394, 15.819], [9.587, 5.507, 14.811], [-0.373, -0.188, 23.953], [1.377, 0.961, 23.526], [4.486, 1.044, 18.522], [5.288, 8.74, 18.075], [1.364, 9.195, 19.542], [6.625, 3.626, 22.428], [10.047, 8.978, 20.333], [-0.373, 3.625, 22.427], [8.275, 9.317, 18.109], [7.814, 4.13, 17.558], [9.815, 6.376, 19.892], [8.362, 8.002, 19.69], [1.379, 4.739, 22.136], [9.627, 0.145, 17.256], [3.122, 7.503, 23.898], [8.375, 2.214, 21.944], [10.023, 1.151, 14.242], [3.349, 6.562, 15.671], [7.312, 2.559, 15.98], [0.35, -0.454, 15.141], [4.633, 6.303, 15.745], [0.983, 4.541, 13.92], [5.038, 3.44, 17.976], [5.115, 3.272, 15.288], [4.654, 6.01, 19.016], [2.705, 5.859, 14.811], [7.487, 4.702, 14.983], [0.26, 6.221, 18.936], [1.174, 7.052, 18.823], [4.166, 0.371, 12.671], [3.294, 8.975, 14.27], [5.862, 5.395, 17.433], [2.063, 3.098, 15.658], [1.413, 2.542, 16.602], [5.828, 0.917, 16.386], [4.748, 4.815, 13.717], [-0.364, 0.955, 19.155], [2.789, 7.446, 16.389], [8.752, 4.575, 14.841]]}, "run_times": ["melt and quench of 2 cells with the learned potential PET-MAD, 64 runs (166 atoms): 2,106 to 6,745 s each on 4 vCPUs (AMD EPYC, Intel Xeon).", "r²SCAN relaxation, 125 runs (166 atoms): 161 to 999 s each on 16 vCPUs (AMD EPYC, Intel Xeon).", "HSE06 single point, 4 runs (166 atoms): 435 to 1,223 s each on 16 vCPUs (AMD EPYC, Intel Xeon)."]}